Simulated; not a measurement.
{"step": "cyclo[CCH2CH2CHCCH2CHCH]* → cyclo[CCH2CHCHCCH2CHCH]* + H*", "face": "Rh(100)", "about": "Part of a network of reactions for the thermal atomic layer deposition of Rh on itself. The slab was cut from the crystal at rev-vdW-DF2's lattice (a = 3.811 Å), and is 7.6 Å thick, with its lowest 60% of atoms held. In rev-vdW-DF2 its surface energy is 14% above that of the lowest face that was tried, (111). In rev-vdW-DF2's tests of this slab with Cl, CO and an adatom, a finer k-mesh than the energies' moved an energy of adsorption by up to 0.01 eV (0.6%), a wider cell (where the site was the same) by 0.007 eV (0.4%), and more held layers by 0.02 eV (1.1%), where the percentages are of those energies' mean size.", "method": "Plane-wave PAW DFT in our DFT code. rev-vdW-DF2 made the structures and vibrations, from starts that learned potentials proposed, and r²SCAN+rVV10, optB88-vdW and RPBE are single points on those structures. optB88-vdW is close kin to rev-vdW-DF2, so their agreement shows little, and RPBE has no dispersion, so it binds large fragments too weakly. A star marks what is adsorbed. Each fragment is alone in its cell on a clean face, where a film that grows is crowded and rough. Energies are electronic, with no zero-point energy unless they say so. The slab is Rh80, with its lowest 48 atoms held, in a cell of 1.16 nm² by 25 Å, with a dipole correction. Its k-mesh is 2×2 shifted for structures and 3×3 for energies, which are extrapolated from a Gaussian smearing of 0.2 eV. Each energy had a search for lower electronic states. rev-vdW-DF2's also tested for a magnet, and the other methods have spin only where it found one. Wavenumbers are with the slab held still, so by the reduced mass the stretch of a bond to one of its atoms is too low, by up to about half where that atom is much the lighter. Reactants and products are each at their lowest found, and apart, from runs that aren't among those timed here. Atoms count as bonded within 1.22 times the sum of their covalent radii plus 0.1 Å, and hollows of different stacking aren't told apart.", "search": "The learned potential PET-MAD began 18 scans and 40 guesses with the bonds half made, and refined the lowest, which it also tried at 24 other places. Another learned potential climbed from 32 copies of the lowest tops. DFT tried 1 of the lowest paths, and a lower one may exist. Moves between sites and conformers are taken to be faster than the step. One calculator jumped between all these structures, which is the likely cause of any warning on its trajectory's energy.", "known_errors": ["Against 15 barriers of small molecules on Ru, Rh, Ir and NiAl, derived from measurements (three are those of functionals that match molecular beams, one of them RPBE), the mean absolute error was 0.41 eV (46% of the mean size) in rev-vdW-DF2, 0.50 (55%) in r²SCAN+rVV10, 0.35 (39%) in optB88-vdW and 0.16 (18%) in RPBE. On average rev-vdW-DF2 put the 7 from the gas 0.56 eV (77%) too low, the 5 splittings on the surface 0.29 eV (31%) too low and the 3 recombinations 0.28 eV (22%) too high. In rev-vdW-DF2, 29 differences between them of over 0.2 eV (0.87 on average) were 58% off, and 86% had the right sign. So rev-vdW-DF2 missed our pass mark (0.2 eV and 25%, with differences under 50% off and 85% right in sign). RPBE met it. Trends between faces are barely tested. No measured case had a halogen, a precursor or a large ligand, or was on Mo or a silicide.", "A random 162 steps were searched again on PET-MAD alone, about three times as hard and from another seed. In rev-vdW-DF2 its top was over 0.1 eV lower (about 14% of a typical barrier) in 24, and that much higher in 11. Only 10 of the lower ones were converged saddles that lead to the products, and those were at most 0.5 eV lower.", "As a test of the program alone, VASP made r²SCAN+rVV10 single points on the same structures for 1099 steps of smaller fragments without spin. Its barriers differed from our DFT code's by a mean 0.004 eV (0.6% of their mean size), and by at most 0.03."], "outcome": "The top is a saddle that was converged on DFT's forces, with a negative curvature along its mode. DFT relaxations from its two sides gave the structures before and after it. Those could stop at 0.05 eV/Å, so either may be a shelf and no true minimum.", "top_above_the_reactants_eV": {"rev-vdW-DF2": 0.37, "r²SCAN+rVV10": 0.35, "optB88-vdW": 0.45, "RPBE": 0.55, "range": "0.20 eV, 47% of their mean size (0.10 eV without RPBE)"}, "reaction_energy_eV": {"rev-vdW-DF2": -0.2, "r²SCAN+rVV10": -0.26, "optB88-vdW": -0.15, "RPBE": 0.0, "range": "0.26 eV, 170% of their mean size (0.11 eV without RPBE)", "signs": "too near zero to tell"}, "rates": {"about": "By transition-state theory, at kT/h over the highest in free energy of the top and the two sides, with no tunnelling, diffusion or count of equivalent paths. Where two fragments meet, a constant is per site, and is to be multiplied by both coverages. The adsorbate's atoms vibrate harmonically on a rigid slab, with imaginary modes and those under 50 cm⁻¹ raised to that, which understates the entropy of what is loosely bound.", "°C": [200, 300, 400], "forward": {"rev-vdW-DF2_zero_point_change_to_the_top_eV": -0.15, "rev-vdW-DF2_prefactor_over_the_top_at_300_°C_per_s": "3.1e+12", "log10_rate_constant_per_s": {"rev-vdW-DF2": [10.1, 10.6, 10.9], "r²SCAN+rVV10": [10.3, 10.7, 11.0], "optB88-vdW": [9.3, 9.9, 10.3], "RPBE": [8.2, 9.0, 9.5], "range": [2.1, 1.7, 1.5], "range_without_RPBE": [1.0, 0.8, 0.7]}}, "backward": {"rev-vdW-DF2_zero_point_change_to_the_top_eV": 0.01, "rev-vdW-DF2_prefactor_over_the_top_at_300_°C_per_s": "3.8e+12", "log10_rate_constant_per_s": {"rev-vdW-DF2": [6.4, 7.5, 8.2], "r²SCAN+rVV10": [5.9, 7.1, 7.9], "optB88-vdW": [6.1, 7.3, 8.0], "RPBE": [6.5, 7.6, 8.3], "range": [0.6, 0.5, 0.4], "range_without_RPBE": [0.5, 0.4, 0.3]}}}, "in_rev-vdW-DF2": {"apart": {"cyclo[CCH2CH2CHCCH2CHCH]*": "C to 2 Rh (×2); C to 1 Rh (×3)", "cyclo[CCH2CHCHCCH2CHCH]*": "C to 2 Rh (×2); C to 1 Rh (×4)", "H*": "H to 2 Rh"}, "along_the_path": {"before": {"eV_against_the_top_on_the_structures_mesh": -0.02, "parting_C4–H5_Å": 1.21, "bonded": "C to 2 Rh (×2); C to 1 Rh (×4); H to 1 Rh"}, "top": {"eV_against_the_top_on_the_structures_mesh": 0.0, "parting_C4–H5_Å": 1.39, "bonded": "C to 2 Rh (×2); C to 1 Rh (×4); H to 1 Rh"}, "after": {"eV_against_the_top_on_the_structures_mesh": -0.51, "parting_C4–H5_Å": 2.82, "bonded": "C to 2 Rh (×2); C to 1 Rh (×4); H to 2 Rh"}}, "at_the_top": {"bonds_to_the_slab_Å": {"C1–Rh(s)": [2.02, 2.04], "C2–Rh(s)": [2.18], "C4–Rh(s)": [2.29], "H5–Rh(s)": [1.74], "C10–Rh(s)": [2.01, 2.07], "C11–Rh(s)": [2.23], "C13–Rh(s)": [2.16]}, "own_bonds_Å": {"C1–C2": 1.48, "C2–C4": 1.48, "C4–H5": 1.39, "C4–C7": 1.54, "C7–C10": 1.53, "C10–C11": 1.48, "C11–C13": 1.44, "C1–C15": 1.53, "C13–C15": 1.53}, "bader_charge_e": -0.41, "bader_charges_e": {"C1": -0.19, "C2": -0.1, "C4": -0.05, "C7": 0.05, "C10": -0.19, "C11": -0.12, "C13": -0.08, "C15": 0.04}, "work_function_eV": {"clean": 5.37, "with_it": 4.26}, "d_band_centre_of_the_bonded_atoms_when_clean_eV": -1.69, "largest_move_of_a_slab_atom_Å": 0.26, "wavenumbers_cm-1": "500i 150 174 180 258 278 326 350 383 391 411 471 498 528 571 639 670 725 747 785 831 855 856 886 933 951 989 1016 1063 1098 1101 1107 1140 1161 1211 1221 1266 1277 1298 1338 1383 1407 1547 2854 2865 2896 2901 2918 2946 3005 3026", "structure_Å": "C1 0.00 0.00 1.55; C2 -0.34 -1.39 1.93; H3 0.47 -2.01 2.36; C4 -1.71 -1.72 2.37; H5 -2.51 -2.36 1.44; H6 -1.76 -2.51 3.13; C7 -2.63 -0.53 2.66; H8 -2.29 -0.07 3.61; H9 -3.66 -0.90 2.85; C10 -2.67 0.52 1.55; C11 -2.35 1.93 1.89; H12 -3.17 2.59 2.25; C13 -1.01 2.27 2.25; H14 -0.86 3.19 2.83; C15 0.01 1.17 2.54; H16 1.02 1.62 2.55; H17 -0.16 0.79 3.58; Rh(s) -1.33 0.24 0.01; Rh(s) 1.35 0.20 0.06; Rh(s) -1.25 -2.44 0.25; Rh(s) -3.99 0.24 0.05; Rh(s) -1.27 2.88 0.19"}}, "run_times": ["a search for a fragment's poses with the learned potential PET-MAD (97 atoms): 810 s on 16 vCPUs (AMD EPYC).", "a search for a step's saddles with the learned potential PET-MAD (97 atoms): 2,073 s on 16 vCPUs (Intel Xeon).", "rev-vdW-DF2 search for a saddle and its ends in our DFT code, with the learned potential PET-MAD choosing the steps (97 atoms): 769 s on 16 vCPUs (Intel Xeon).", "rev-vdW-DF2 relaxation of a slab in our DFT code (80 atoms): 67 s on 16 vCPUs (Intel Xeon).", "rev-vdW-DF2 single point on a slab in our DFT code, with a search for lower electronic states, 3 runs (80 to 97 atoms): 36 to 856 s each on 16 vCPUs (AMD EPYC, Intel Xeon).", "r²SCAN+rVV10 single point on a slab in our DFT code, with a search for lower electronic states, 2 runs (80 to 97 atoms): 157 to 206 s each on 16 vCPUs (AMD EPYC).", "optB88-vdW single point on a slab in our DFT code, with a search for lower electronic states, 2 runs (80 to 97 atoms): 93 to 129 s each on 16 vCPUs (Intel Xeon).", "RPBE single point on a slab in our DFT code, with a search for lower electronic states, 2 runs (80 to 97 atoms): 113 to 153 s each on 16 vCPUs (Intel Xeon).", "searches for saddles and their ends with a learned potential, and not DFT (97 atoms): 20 s on one shared H100.", "rev-vdW-DF2 force constants of an adsorbate by finite differences in our DFT code, 3 runs (97 atoms): 633 to 853 s each on 16 vCPUs (AMD EPYC)."]}